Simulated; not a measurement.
{"formula": "Sr3IrO6", "space_group": "P2_1/c", "property": "electronic permittivity and Born charges", "method": {"name": "HSE06 perturbation theory, with the ions held, on the structure from r²SCAN, in its magnetic order", "program": "dft", "known_error": "In our tests of HSE06 on 15 magnetic insulators, beside four in which it gave no value or didn't finish, the electronic permittivity was typically 6% from the measured one, and no crystal's mean error was much over 10%, except in two compounds of Eu, whose values were 20 and 51% too high, but no tested crystal had a moment on a 4d or 5d metal."}, "notes": ["The indices and the reflectance, at normal incidence, hold well below the gap and above the vibrations, and the polarisability is by Clausius and Mossotti's relation. A single permittivity is a mean over directions, and the single index and the reflectance follow from the mean electronic permittivity. The principal indices are listed lowest first, and the birefringence is their spread.", "Tensors have x along a and y in the plane of a and b, and a Born tensor is that of the atom at its site's listed position, with a row for each direction of the field. An element's sites are numbered in the structure's order.", "The structure's stability wasn't tested in HSE06.", "The values leave out spin–orbit coupling.", "The remaining notes are on the crystal's structure and ground state.", "With spin–orbit coupling a gap in r²SCAN is usually too narrow, so it needn't be nearer the real one than the gap without.", "The magnetic orders were compared without spin–orbit coupling, which is strong on Ir, and can change which is lowest.", "r²SCAN can choose the wrong magnetic order, or give one to a crystal that really has none."], "caution": "Some of these results are doubtful; see the notes after them.", "values": {"electronic_permittivity": 4.59, "refractive_index": 2.14, "principal_refractive_indices": [2.115, 2.146, 2.163], "birefringence": 0.048, "reflectance_below_the_gap": 0.132, "electronic_polarisability_Å3_per_formula_unit": 19.1, "electronic_permittivity_tensor": [[4.56, 0, -0.1], [0, 4.61, 0], [-0.1, 0, 4.6]], "born_charges_e": [{"site": "Sr1", "mean": 3.27, "tensor": [[3.18, -0.41, 0.53], [0.28, 3.39, 0.05], [-0.47, 0.21, 3.23]]}, {"site": "Sr2", "mean": 2.51, "tensor": [[2.55, -0.12, -0.2], [-0.22, 2.53, 0.15], [0.07, 0.34, 2.45]]}, {"site": "Ir", "mean": 6.58, "tensor": [[6.65, -0.22, -0.19], [-0.15, 6.52, -0.11], [-0.11, 0.02, 6.56]]}, {"site": "O1", "mean": -2.47, "tensor": [[-1.89, -0.01, -0.71], [-0.08, -1.6, 0.37], [-0.64, 0.33, -3.94]]}, {"site": "O2", "mean": -2.47, "tensor": [[-3.26, 1.19, 0.34], [1.11, -2.47, -0.24], [0.43, -0.21, -1.67]]}, {"site": "O3", "mean": -2.49, "tensor": [[-2.32, -1.13, 0.4], [-1.15, -3.42, 0.58], [0.43, 0.64, -1.73]]}]}, "structure": {"cell": {"a": 5.817, "b": 6.055, "c": 10.133, "beta": 124.63}, "sites": [["Sr", "2a", 0, 0, 0], ["Sr", "4e", 0.263, 0.0536, 0.7477], ["Ir", "2d", 0.5, 0, 0.5], ["O", "4e", 0.1819, 0.0416, 0.2812], ["O", "4e", 0.2764, 0.6765, 0.0455], ["O", "4e", 0.3919, 0.2355, 0.0608]], "relaxed_in": "r²SCAN", "starting_structure": "a calculated one from the Open Quantum Materials Database"}, "ground_state": {"method": "r²SCAN", "program": "dft", "energy_above_hull_meV_per_atom": 14, "magnetic_order": "antiferromagnetic"}, "notes_on_the_results": {"notes": ["Where the gap without exact exchange is narrow or closed, as it is here, HSE06's electronic permittivity can be far off.", "The remaining notes are on the crystal's structure and ground state.", "The crystal lies 14 meV per atom above another structure of this formula, one built by analogy with a form of Sr₃WO₆, in space group P1.", "Without a U, the gap in r²SCAN of a compound with moments on an open d shell can be several times too narrow."]}, "run_times": {"this_property": ["HSE06 single point (20 atoms, 36 k-points, spin-polarised): 52 s on 16 vCPUs (AMD EPYC).", "HSE06 DFPT permittivity and Born charges with their ground state (20 atoms, 36 k-points, further k-points of its own for the field's response, spin-polarised): 12 min on 32 vCPUs (AMD EPYC).", "Together these used 6.6 vCPU-hours."]}}